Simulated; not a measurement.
{"formula": "La3Au3Sb4", "space_group": "I-43d", "property": "Bader charges", "method": {"name": "r²SCAN+rVV10, with Bader's analysis of the density", "program": "our DFT code", "known_error": "In our tests on over 100 crystals, our DFT code's and VASP's mean charges of an element differed by 0.01 e in the median, and by about 0.3 e at most, in perchlorates, where our DFT code's match a calculation with all the electrons."}, "notes": ["A Bader charge is not an oxidation state: in a salt it's usually smaller, and in an alloy it also counts how the atoms share the space.", "Our own script averages the atoms' charges, and gives any maximum of the density on a bond between two like atoms of a non-metal or metalloid to those atoms.", "The values leave out spin–orbit coupling.", "The remaining notes are on the crystal's structure and ground state.", "Without spin–orbit coupling, a narrow gap in r²SCAN+rVV10 of a compound of Sb, Te, Hg or Tl can be too wide as well as too narrow.", "With spin–orbit coupling a gap in r²SCAN+rVV10 is usually too narrow, so it needn't be nearer the real one than the gap without."], "caution": "The crystal's structure or ground state is in some doubt; see the notes after the results.", "structure": {"cell": {"a": 10.158}, "sites": [["La", "12a", 0.375, 0, 0.25], ["Au", "12b", 0.875, 0, 0.25], ["Sb", "16c", 0.0846, 0.0846, 0.0846]], "relaxed_in": "r²SCAN+rVV10", "starting_structure": "a calculated one from the Materials Project"}, "values": {"mean_charges_e": {"La": 1.63, "Au": -1.0, "Sb": -0.47}, "mean_basin_volumes_Å3": {"La": 22.0, "Au": 24.7, "Sb": 30.4}}, "ground_state": {"method": "r²SCAN+rVV10", "program": "our DFT code", "energy_above_hull_meV_per_atom": 0, "magnetic_order": "none"}, "notes_on_the_results": {"notes": ["The remaining notes are on the crystal's structure and ground state.", "The ground state's band edges weren't searched for again with spin–orbit coupling, so its gap with that may be too wide."]}, "run_times": {"this_property": ["Our DFT code, r²SCAN+rVV10 single point with Bader charges (20 atoms, 5×5×5 k-mesh): 59 s on 4 vCPUs (AMD EPYC)."]}}